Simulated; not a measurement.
{"formula": "VNiPd14", "space_group": "P4/mmm", "property": "relaxed structure and formation energy", "method": {"name": "r²SCAN", "program": "dft", "known_error": "On magnetic metals in our tests, it missed measured formation enthalpies by 0.08 eV per atom and volumes by 2% on average. Its competing phases and elements may have used any of our builds. Put on one zero, their energies agreed within 0.13 meV per atom in nine of ten, but about one magnetic run in fifty ended in another state."}, "notes": ["A learned potential took the relaxation's first steps, and DFT finished it. No distortion of lower symmetry was looked for, except any that an order of spins or orbitals brings, so the crystal may be unstable against one.", "The hull is built from a list of measured and predicted phases of these elements, in the same method. Most of those were relaxed by a learned potential and then loosely by DFT, which in a few left the potential's cell as it was.", "In our tests the cohesive energies of 22 transition metals missed by 0.4 eV per atom on average, and a compound carries its elements' errors in proportion.", "The states at the Fermi level are averaged over about 0.1 eV.", "A label such as Pd1 counts that element's sites, in the structure's order.", "The formation energy is relative to bcc V, ferromagnetic fcc Ni and fcc Pd (ferromagnetic in r²SCAN, unlike the real metal; the moments lower that metal by about 10 meV per Pd atom).", "Our list of phases has no other structure of this formula, so none was compared.", "r²SCAN can give a metal moments that are too large, or that the real one lacks, and can choose the wrong order."], "structure": {"cell": {"a": 5.493, "c": 7.742}, "sites": [["V", "1a", 0, 0, 0], ["Ni", "1c", 0.5, 0.5, 0], ["Pd", "1b", 0, 0, 0.5], ["Pd", "1d", 0.5, 0.5, 0.5], ["Pd", "2e", 0, 0.5, 0.5], ["Pd", "2f", 0, 0.5, 0], ["Pd", "8r", 0.2495, 0.2495, 0.241]], "relaxed_in": "r²SCAN", "before_relaxation": {"source": "a calculated one from the Alexandria database", "space_group": "P4/mmm", "cell": {"a": 5.568, "c": 7.765}, "sites": [["V", "1a", 0, 0, 0], ["Ni", "1c", 0.5, 0.5, 0], ["Pd", "1b", 0, 0, 0.5], ["Pd", "1d", 0.5, 0.5, 0.5], ["Pd", "2e", 0, 0.5, 0.5], ["Pd", "2f", 0, 0.5, 0], ["Pd", "8r", 0.2485, 0.2485, 0.2403]]}}, "values": {"formation_energy_eV_per_atom": -0.083, "energy_above_hull_meV_per_atom": 21, "cohesive_energy_eV_per_atom": 4.25, "band_gap_eV": 0.0, "states_at_fermi_level_per_eV_per_atom": 1.1, "unenhanced_sommerfeld_coefficient_mJ_per_K2_per_mol_of_atoms": 2.6, "density_g_per_cm3": 11.37, "volume_Å3_per_atom": 14.6, "magnetic_order": "ferrimagnetic", "kind_of_order_is_decided_in_this_method": true, "net_moment_μB_per_formula_unit": 2.0, "dimensions_of_bonding": 3, "is_polar": false, "nearest_neighbours_Å": {"Pd–Pd": 2.69, "V–Pd": 2.69, "Ni–Pd": 2.7}, "neighbours": {"V": "12 Pd (8 at 2.69 and 4 at 2.75 Å) [cuboctahedron]", "Ni": "12 Pd (8 at 2.70 and 4 at 2.75 Å) [cuboctahedron]", "Pd1, Pd2 and Pd3": "12 Pd at 2.75 to 2.79 Å [cuboctahedron]", "Pd4": "8 Pd at 2.69 Å, 2 V at 2.75 Å and 2 Ni at 2.75 Å [cuboctahedron]", "Pd5": "1 V at 2.69 Å, 10 Pd at 2.69 to 2.79 Å and 1 Ni at 2.70 Å [cuboctahedron]"}, "shortest_distances_of_other_pairs_Å": {"V–Ni": 3.88}, "lowest_mixture_of_other_formulas": [{"formula": "VPd17", "space_group": "C2/m", "share_of_atoms": 0.375, "formation_energy_eV_per_atom": -0.088, "structure_is_from": "our own calculations"}, {"formula": "VPd8", "space_group": "I4/mmm", "share_of_atoms": 0.375, "formation_energy_eV_per_atom": -0.173, "structure_is_by_analogy": true}, {"formula": "NiPd3", "space_group": "P4/mmm", "share_of_atoms": 0.25, "formation_energy_eV_per_atom": -0.023, "structure_is_by_analogy": true}], "energy_above_that_mixture_meV_per_atom": 21}, "run_times": {"relaxation_and_ground_state": ["The learned potential PET-OMat, first guess at the structure, which DFT may not use (16 atoms): 9 s on 4 vCPUs (AMD EPYC).", "r²SCAN single point, 3 runs (16 atoms, spin-polarised): from 89 s (36 k-points) to 3.1 min (200 k-points, light settings) on 4 vCPUs (Intel Xeon), summing to 6.8 min.", "r²SCAN single point, 10 runs (spin-polarised): from 16 s (16 atoms, 256 k-points, light settings) to 13 min (64 atoms, 64 k-points, light settings) on 16 vCPUs, summing to 30 min.", "r²SCAN relaxation (16 atoms, 245 k-points, spin-polarised, 6 steps): 2.0 min on 16 vCPUs (AMD EPYC).", "r²SCAN single point (16 atoms, 245 k-points, light settings): 34 s on 4 vCPUs (Intel Xeon).", "r²SCAN single point, 2 runs (32 atoms, spin-polarised, light settings): 54 s (96 k-points) and 2.2 min (128 k-points) on 16 vCPUs.", "r²SCAN single point with band energies (16 atoms, 864 k-points, bands at 100 k-points, spin-polarised): 4.0 min on 16 vCPUs (Intel Xeon).", "Together these used 11 vCPU-hours."]}}